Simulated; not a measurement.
{"formula": "Fr2NaBiBr6", "space_group": "Fm-3m", "property": "band gap under pressure", "method": {"name": "r²SCAN+rVV10, from cells of slightly less and more volume with the shape and atoms relaxed, at 0 K", "program": "dft", "known_error": "In our tests of r²SCAN on nine mostly stiff crystals without moments, the gap's dE/d ln V was on average 1.0 eV from the measured one and its dE/dP 7 meV per GPa, though a soft crystal's error per GPa can be many times that."}, "notes": ["The slopes leave out spin–orbit coupling, which can change them.", "The remaining notes are on the crystal's structure and ground state.", "Nearly all the compounds of Fr from which the hull is built are copies of like elements' compounds, so a missing competing phase is likelier than usual.", "Without spin–orbit coupling, the gap in r²SCAN+rVV10 of a compound of Pb, Bi or Po can be far wider than the real one, as it is in PbTe and Bi₂Te₃.", "With spin–orbit coupling a gap in r²SCAN+rVV10 is usually too narrow, so it needn't be nearer the real one than the gap without."], "caution": "Some of these results are doubtful; see the notes after them.", "structure": {"cell": {"a": 11.373}, "sites": [["Fr", "8c", 0.25, 0.25, 0.25], ["Na", "4a", 0, 0, 0], ["Bi", "4b", 0.5, 0.5, 0.5], ["Br", "24e", 0.2505, 0, 0]], "relaxed_in": "r²SCAN+rVV10", "starting_structure": "a guess, made by putting other elements into another crystal's structure, with its cell estimated from like compounds, by learned potentials and a fit to DFT's volumes"}, "values": {"gap_slope_with_pressure_meV_per_GPa": 7.2, "gap_slope_with_log_volume_eV": -0.14, "least_direct_gap_slope_with_log_volume_eV": -0.61, "hydrostatic_bulk_modulus_GPa": 20.2}, "ground_state": {"method": "r²SCAN+rVV10", "program": "dft", "energy_above_hull_meV_per_atom": 1, "band_gap_eV": 3.46, "band_gap_with_spin_orbit_eV": 2.7, "magnetic_order": "none"}, "notes_on_the_results": {"notes": ["With 2% less and more volume (steps of 0.02 in ln V), and the shape and atoms relaxed, the pressure changes by +0.43 and −0.38 GPa, which is a bulk modulus of 20.2 GPa.", "The r²SCAN+rVV10 gap changes by +3 meV when squeezed and by −3 meV when stretched, so dE/d ln V is −0.14 eV and dE/dP is 7.2 meV per GPa.", "The least direct gap changes by +12 meV when squeezed and by −12 meV when stretched, so its dE/d ln V is −0.61 eV and its dE/dP is 30.0 meV per GPa.", "A slope of under 1 eV in the volume is within the method's error, so even its sign is unsure."]}, "run_times": {"this_property": ["r²SCAN+rVV10 relaxation in a fixed cell, 3 runs (10 atoms, 5×5×5 k-mesh): from 10 s (1 step) to 33 s (3 steps) on 16 vCPUs (Intel Xeon), summing to 62 s.", "r²SCAN+rVV10 single point with band energies, 3 runs (10 atoms, 3×3×3 k-mesh, bands at 10 k-points): 23 to 27 s each on 4 vCPUs (Intel Xeon), summing to 73 s.", "Together these used 21 vCPU-minutes."]}}